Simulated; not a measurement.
{"formula": "TlInTe2", "space_group": "I4/mcm", "property": "the elastic constants, and the bulk, shear and Young's moduli, in HSE06", "method": {"name": "small strains in HSE06, starting from the crystal as relaxed in HSE06", "program": "dft", "run_in": "HSE06", "as_run": ["The DFT code strained the relaxed crystal in HSE06. Its stresses are corrected for a coarse k-mesh by runs of r²SCAN."], "in_general": "The crystal is relaxed in HSE06, with D3 dispersion if its ground state is in HSE06+D3 or has layers, chains or molecules, and strained slightly along each independent direction, in its magnetic order. Each cell's atoms are relaxed on a coarse k-mesh, and r²SCAN's change of stress on a fine one corrects for that, except in magnetic, correlated or nearly gapless insulators. The moduli are Hill's means at 0 K. The DFT code relaxes the crystal and each strained cell's atoms, and gives the stresses. Our own scripts combine them and fit the constants."}, "notes": ["The DFT code strained the relaxed crystal in HSE06. Its stresses are corrected for a coarse k-mesh by runs of r²SCAN."], "structure": {"cell": {"a": 8.648, "c": 7.277}, "sites": [["Tl", "4a", 0, 0, 0.25], ["In", "4b", 0, 0.5, 0.25], ["Te", "8h", 0.1765, 0.6765, 0]], "relaxed_in": "HSE06", "starting_structure": "a measured one from the Crystallography Open Database"}, "values": {"bulk_modulus_in_HSE06_in_GPa": 21, "shear_modulus_in_HSE06_in_GPa": 12, "Young's_modulus_in_HSE06_in_GPa": 31}, "notes_on_the_results": {"notes": ["Elastic constants in GPa (atoms relaxed under strains of about 1%, x along a and y in the plane of a and b): C₁₁ = 32.0, C₁₂ = 13.8, C₁₃ = 10.9, C₃₃ = 57.2, C₄₄ = 11.5, C₆₆ = 11.5.", "A polycrystal, by Hill's mean: bulk modulus 20.9 GPa, shear modulus 12.2 GPa, Young's modulus 30.6 GPa, Poisson's ratio 0.26.", "Held at the hybrid's lattice and not its own, and with its atoms relaxed, r²SCAN gives a bulk modulus of 23.6 GPa and a shear modulus of 13.4 GPa."]}, "run_times": {"this_calculation": ["r²SCAN relaxation in a fixed cell for the elastic constants, 3 runs (8 atoms, 4×4×4 k-mesh): from 24 s (3 steps) to 41 s (5 steps) on 4 vCPUs (Intel Xeon), summing to 1.7 min.", "r²SCAN relaxation in a fixed cell for the elastic constants, 2 runs (8 atoms, 4×4×4 k-mesh, 5 steps): 16 to 39 s each on 16 vCPUs (AMD EPYC).", "HSE06 relaxation in a fixed cell for the elastic constants, 4 runs (8 atoms, 3×3×3 k-mesh, 3 steps): 57 to 82 s each on 16 vCPUs (AMD EPYC), summing to 4.5 min.", "r²SCAN single point for the elastic constants, 8 runs (8 atoms): from 5 s (3×3×3 k-mesh) to 11 s (4×4×4 k-mesh) on 4 vCPUs (Intel Xeon), summing to 66 s.", "Together these used 97 vCPU-minutes."]}}